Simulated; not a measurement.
{"formula": "WFeRuZn", "space_group": "F-43m", "property": "Bader charges", "method": {"name": "r²SCAN, with Bader's analysis of the density", "program": "our DFT code", "known_error": "In our tests on over 100 crystals, our DFT code's and VASP's mean charges of an element differed by 0.01 e in the median, and by about 0.3 e at most, in perchlorates, where our DFT code's match a calculation with all the electrons."}, "notes": ["A Bader charge is not an oxidation state: in a salt it's usually smaller, and in an alloy it also counts how the atoms share the space.", "Our own script averages the atoms' charges, and gives any maximum of the density on a bond between two like atoms of a non-metal or metalloid to those atoms.", "Electrons between the atoms, as in an electride, count as an atom's unless the density has a maximum there.", "The values leave out spin–orbit coupling.", "The remaining notes are on the crystal's structure and ground state.", "r²SCAN puts the magnetic metals Cr, Fe and Co too low in energy beside many of their compounds, so one that has been made can seem unstable, most of all where that element is among its competing phases.", "r²SCAN can give a metal moments that are too large, or that the real one lacks, and can choose the wrong order."], "caution": "The crystal's structure or ground state is in some doubt; see the notes after the results.", "values": {"mean_charges_e": {"W": 0.51, "Fe": 0.06, "Ru": -0.77, "Zn": 0.19}, "mean_basin_volumes_Å3": {"W": 15.1, "Fe": 11.6, "Ru": 16.4, "Zn": 11.1}}, "structure": {"cell": {"a": 6.007}, "sites": [["W", "4a", 0, 0, 0], ["Fe", "4c", 0.25, 0.25, 0.25], ["Ru", "4d", 0.75, 0.75, 0.75], ["Zn", "4b", 0.5, 0.5, 0.5]], "relaxed_in": "r²SCAN", "starting_structure": "a calculated one from the Open Quantum Materials Database"}, "ground_state": {"method": "r²SCAN", "program": "our DFT code", "energy_above_hull_meV_per_atom": 150, "magnetic_order": "antiferromagnetic"}, "notes_on_the_results": {"notes": ["The remaining notes are on the crystal's structure and ground state.", "In its magnetic order, a distortion strains the crystal by up to 0.6%, which is averaged out in the structure that is given."]}, "run_times": {"this_property": ["Our DFT code, r²SCAN single point with Bader charges (8 atoms, 768 k-points, spin-polarised): 1.9 min on 4 vCPUs (AMD EPYC)."]}}